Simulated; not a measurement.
{"formula": "Rb2ThTe3", "space_group": "C2/m", "property": "electric field gradients and quadrupole couplings", "method": {"name": "r²SCAN+rVV10", "program": "our DFT code", "known_error": "In our tests on 74 crystals, 83 quadrupole couplings of various elements lay typically 10% from the measured ones, and within 25% four times in five, though small ones can be far off."}, "notes": ["The gradients are for atoms at rest. Vzz is the tensor's principal value of largest size. A coupling is the size of eQVzz/h, for the isotope's tabulated quadrupole moment Q (Stone, IAEA, INDC(NDS)-0833, 2021). A site's number counts its element's sites in the structure's order.", "Spin–orbit coupling is left out, which can move the gradients at and beside Th and Te. In our tests it moved some heavy elements' by next to nothing, and Bi's in Bi₂Se₃ by over half.", "We haven't compared a gradient at Th with measurement, so the known error doesn't cover it.", "The remaining notes are on the crystal's structure and ground state.", "The gap in r²SCAN+rVV10 is typically 20 to 30% too narrow, by our tests.", "With spin–orbit coupling a gap in r²SCAN+rVV10 is usually too narrow, so it needn't be nearer the real one than the gap without."], "caution": "Some of these results are doubtful; see the notes after them.", "values": {"sites": {"Rb1": {"Vzz_1e21_V_per_m2": -4.72, "asymmetry": 0.26, "Vzz_axis": "at 14° to its shortest bond (to Te)", "isotope": "87Rb", "quadrupole_coupling_size_MHz": 15.2, "highest_NQR_line_MHz": 7.7}, "Rb2": {"Vzz_1e21_V_per_m2": 2.36, "asymmetry": 0.2, "Vzz_axis": "at 64° to its shortest bond (to Te)", "isotope": "87Rb", "quadrupole_coupling_size_MHz": 7.62, "highest_NQR_line_MHz": 3.84}, "Rb3": {"Vzz_1e21_V_per_m2": -3.21, "asymmetry": 0.45, "Vzz_axis": "at 41° to its shortest bond (to Te)", "isotope": "87Rb", "quadrupole_coupling_size_MHz": 10.3, "highest_NQR_line_MHz": 5.35}, "Th": {"Vzz_1e21_V_per_m2": -0.75, "asymmetry": 0.95, "isotope": "229Th", "quadrupole_coupling_size_MHz": 56.4, "highest_NQR_line_MHz": 15.0}, "Te1": {"Vzz_1e21_V_per_m2": -3.59, "asymmetry": 0.25}, "Te2": {"Vzz_1e21_V_per_m2": -2.97, "asymmetry": 0.16}}}, "structure": {"cell": {"a": 8.276, "b": 14.31, "c": 8.831, "beta": 108.3}, "sites": [["Rb", "2a", 0, 0, 0], ["Rb", "2d", 0, 0.5, 0.5], ["Rb", "4g", 0, 0.3477, 0], ["Th", "4h", 0, 0.1684, 0.5], ["Te", "4i", 0.1999, 0, 0.7072], ["Te", "8j", 0.2418, 0.1857, 0.2861]], "relaxed_in": "r²SCAN+rVV10", "starting_structure": "a guess, made by putting other elements into another crystal's structure, and relaxing or resizing it with learned potentials"}, "ground_state": {"method": "r²SCAN+rVV10", "program": "our DFT code", "energy_above_hull_meV_per_atom": 0, "magnetic_order": "none"}, "repeats": [{"of": "a calculation of field gradients", "report": ["Electric field gradients at Rb, by VASP in r²SCAN+rVV10, for the crystal at rest. Vzz is the tensor's principal value of largest size, in 10²¹ V/m², and η its asymmetry. C_Q is the size of eQVzz/h, for ⁸⁷Rb, which has spin 3/2 and Q = +133.5 mb. Every atom is held where it was in our DFT code's calculation of the field gradients.", "Rb1: Vzz = −4.95 at 13° to its shortest bond (to Te) and η = 0.25, so ⁸⁷Rb has C_Q = 16.0 MHz and its NQR line at 8.07 MHz.", "Rb2: Vzz = +2.43 at 64° to its shortest bond (to Te) and η = 0.20, so ⁸⁷Rb has C_Q = 7.85 MHz and its NQR line at 3.95 MHz.", "Rb3: Vzz = −3.32 at 41° to its shortest bond (to Te) and η = 0.48, so ⁸⁷Rb has C_Q = 10.7 MHz and its NQR line at 5.55 MHz.", "Of these sites Rb1 counts, since its gradient is the largest.", "Vzz at other sites: Th −0.68 (with η = 0.95, so of unsure sign), Te1 −3.07, Te2 −2.48.", "Spin–orbit coupling is left out, which can move the gradients at and beside Th and Te.", "In our tests in r²SCAN, gradients of over 10²¹ V/m² differed between the two codes by 2.5% in the median, and by 14% or more at one site in ten.", "The number of sites follows from the structure, which the repeat holds, so it isn't checked."]}], "notes_on_the_results": {"notes": ["Where the asymmetry is near 1, Vzz's sign and axis say little."]}, "run_times": {"this_property": ["Our DFT code, r²SCAN+rVV10 single point with electric field gradients (12 atoms, 84 k-points): 20 s on 16 vCPUs (Intel Xeon)."]}}